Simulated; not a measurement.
{"formula": "Fr2NaPmCl6", "space_group": "Fm-3m", "property": "band gap", "method": {"name": "HSE06, without phonons or spin–orbit coupling, but for the values that name the coupling", "program": "our DFT code", "known_error": "In our tests on 19 halides to which it gave over 6 eV, HSE06 was 2 eV narrower than the measured gap on average."}, "notes": ["Real 4f levels can lie within the gap, and absorb light below it.", "The remaining notes are on the crystal's structure and ground state.", "Nearly all the compounds of Fr from which the hull is built are copies of like elements' compounds, so a missing competing phase is likelier than usual.", "Pm is calculated as trivalent, with its 4f electrons held in the core, so their moment and levels are left out. Its PAW file is pslibrary's, regenerated with an added f projector that was set by agreement with VASP.", "The ground state's values with spin–orbit coupling are our DFT code's without it, plus the changes that VASP finds in r²SCAN, since our DFT code can't add it with our PAW files that hold 4f electrons in the core."], "values": {"band_gap_eV": 6.36, "gap_type": "direct", "valence_top_at": "Γ", "conduction_bottom_at": "Γ", "least_direct_gap_eV": 6.36, "band_gap_with_spin_orbit_eV": 6.29, "least_direct_gap_with_spin_orbit_eV": 6.29}, "structure": {"cell": {"a": 10.828}, "sites": [["Fr", "8c", 0.25, 0.25, 0.25], ["Na", "4a", 0, 0, 0], ["Pm", "4b", 0.5, 0.5, 0.5], ["Cl", "24e", 0.2508, 0, 0]], "relaxed_in": "r²SCAN+rVV10", "starting_structure": "a guess, made by putting other elements into another crystal's structure, with its cell estimated from like compounds, by learned potentials and a fit to DFT's volumes"}, "ground_state": {"method": "r²SCAN+rVV10", "program": "our DFT code", "energy_above_hull_meV_per_atom": 0, "band_gap_eV": 5.48, "band_gap_with_spin_orbit_eV": 5.41, "magnetic_order_without_4f_moments": "none"}, "notes_on_the_results": {"notes": ["The gap with spin–orbit coupling is HSE06's, less the 0.07 eV that the coupling takes from the gap in VASP's r²SCAN on this structure. That is only an estimate. The least direct gap with it is estimated in the same way. The coupling can't be added in our DFT code, since our PAW files with 4f electrons in the core are only scalar-relativistic."]}, "run_times": {"this_property": ["Our DFT code, HSE06 single point with band energies (10 atoms, 16 k-points, bands at 2 k-points): 66 s on 16 vCPUs (Intel Xeon)."]}}